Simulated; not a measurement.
{"formula": "Mg2MnO2(BO3)", "space_group": "Pbam", "property": "effective masses", "method": {"name": "r²SCAN+U without spin–orbit coupling or phonons, as the bare bands' conductivity masses, averaged over each edge's carriers at 300 K", "program": "The DFT code and BoltzTraP2 26.3.1"}, "notes": ["A carrier's mass is the harmonic mean over directions.", "The distance to the next band is the least at one k-point, among the states within 0.1 eV of the edge.", "The moments are held in their order, which a real crystal may have lost at 300 K. Another order, even of nearly the same energy, can halve or double a heavy mass.", "Values are capped at 50 mₑ. A heavier mass is only rough, and the interpolation's noise can make it far too light.", "These masses can depend strongly on the U, and with the same U two codes differed by a quarter in one of our tests. Real carriers in such a crystal may hop as small polarons, which are left out.", "The remaining notes are on the crystal's structure and ground state.", "In our tests on oxides, the gap in r²SCAN with a U missed measured ones by 0.5 eV on average, and was about as often too wide as too narrow.", "r²SCAN+U can choose the wrong magnetic order, or give one to a crystal that really has none."], "caution": "Some of these results are doubtful; see the notes after them.", "values": {"electron_mass_mₑ": 2.5, "electron_masses_by_direction_mₑ": {"along c": 1.0, "along a": 4.7, "along b": "over 50"}, "electron_density_of_states_mass_mₑ": 5.2, "effective_density_of_conduction_states_at_300_K_per_cm3": 3e+20, "distance_to_the_next_conduction_band_of_its_spin_eV": 0.0, "hole_mass_mₑ": 5.4, "hole_masses_by_direction_mₑ": {"along c": 3.7, "along b": 4.0, "along a": 26}, "hole_density_of_states_mass_mₑ": 12, "effective_density_of_valence_states_at_300_K_per_cm3": 1.1e+21, "distance_to_the_next_valence_band_of_its_spin_eV": 0.0}, "structure": {"cell": {"a": 9.148, "b": 12.634, "c": 2.953}, "sites": [["Mg", "2a", 0, 0, 0], ["Mg", "2d", 0, 0.5, 0.5], ["Mg", "4g", 0.006, 0.2798, 0], ["Mn", "4h", 0.2424, 0.115, 0.5], ["B", "4h", 0.2198, 0.8598, 0.5], ["O", "4g", 0.1136, 0.1422, 0], ["O", "4g", 0.1184, 0.5787, 0], ["O", "4h", 0.1286, 0.3579, 0.5], ["O", "4h", 0.1411, 0.7662, 0.5], ["O", "4h", 0.1442, 0.954, 0.5]], "relaxed_in": "r²SCAN+U (U = 1.7 eV on Mn)", "starting_structure": "a guess, made by putting other elements into another crystal's structure, and relaxing or resizing it with learned potentials"}, "ground_state": {"method": "r²SCAN+U", "program": "dft", "energy_above_hull_meV_per_atom": 0, "magnetic_order": "antiferromagnetic"}, "notes_on_the_results": {"notes": ["Electrons: 1.01 mₑ along c, 4.67 along a and 2400 along b, with a harmonic mean of 2.50. Their density-of-states mass, with all bands and valleys, is 5.20 mₑ. Two bands of one spin meet at the edge.", "Two bands of one spin meet at the valence top.", "The gap of these bands, 1.39 eV, is well under HSE06's, 2.92, but HSE06 can overstate the gaps of such compounds, so either may be the nearer.", "The magnetic cell is twice as large as the crystal's primitive cell. That folds the bands, so the next band can be the same one, brought from another wavevector."], "on_the_method": {"known_error": "We have no test on magnets or on bands as narrow as its holes', whose masses depend strongly on the functional and the U, and whose real carriers often hop as small polarons."}}, "run_times": {"this_property": ["r²SCAN+U single point with band energies, 7 runs (72 atoms, 60 k-points, spin-polarised): from 81 s (bands at 24 k-points) to 4.8 min (bands at 160 k-points) on 16 vCPUs (AMD EPYC), summing to 27 min.", "BoltzTraP2, band interpolation and Boltzmann transport (72 atoms, 16 bands, 276 irreducible k-points): 6 s on 4 vCPUs (AMD EPYC).", "Together these used 7.1 vCPU-hours."]}}